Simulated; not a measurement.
{"formula": "Mn2Pd2PtAu2", "space_group": "C2/m", "property": "Bader charges", "method": {"name": "r²SCAN, with Bader's analysis of the density", "program": "our DFT code", "known_error": "In our tests on over 100 crystals, our DFT code's and VASP's mean charges of an element differed by 0.01 e in the median, and by about 0.3 e at most, in perchlorates, where our DFT code's match a calculation with all the electrons."}, "notes": ["A Bader charge is not an oxidation state: in a salt it's usually smaller, and in an alloy it also counts how the atoms share the space.", "Our own script averages the atoms' charges, and gives any maximum of the density on a bond between two like atoms of a non-metal or metalloid to those atoms.", "Electrons between the atoms, as in an electride, count as an atom's unless the density has a maximum there.", "The values leave out spin–orbit coupling.", "The remaining notes are on the crystal's structure and ground state.", "r²SCAN can give a metal moments that are too large, or that the real one lacks, and can choose the wrong order."], "caution": "The crystal's structure or ground state is in some doubt; see the notes after the results.", "structure": {"cell": {"a": 8.658, "b": 4.012, "c": 6.414, "beta": 100.35}, "sites": [["Mn", "4i", 0.29, 0, 0.8567], ["Pd", "4i", 0.421, 0, 0.2675], ["Pt", "2a", 0, 0, 0], ["Au", "4i", 0.1405, 0, 0.4278]], "relaxed_in": "r²SCAN", "starting_structure": "a calculated one from the Alexandria database"}, "values": {"mean_charges_e": {"Mn": 0.98, "Pd": -0.27, "Pt": -0.78, "Au": -0.32}, "mean_basin_volumes_Å3": {"Mn": 10.8, "Pd": 16.3, "Pt": 19.3, "Au": 18.0}}, "ground_state": {"method": "r²SCAN", "program": "our DFT code", "energy_above_hull_meV_per_atom": 55, "magnetic_order": "antiferromagnetic"}, "notes_on_the_results": {"notes": ["The remaining notes are on the crystal's structure and ground state.", "The crystal's relaxation moved far from the starting structure."]}, "run_times": {"this_property": ["Our DFT code, r²SCAN single point with Bader charges (14 atoms, 392 k-points, spin-polarised): 98 s on 16 vCPUs (Intel Xeon)."]}}